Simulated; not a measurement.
{"formula": "Mg2CdZnS4", "space_group": "I-42m", "property": "refractive index and optical absorption", "method": {"name": "r²SCAN by independent particles, moved to HSE06's gap, without excitons, local fields, phonons or spin–orbit coupling", "program": "dft", "known_error": "In our tests on 54 crystals with direct gaps over 1.2 eV, it missed the refractive index measured below the gap by 3% on average, while Abbe numbers were about a quarter too high, and absorption near the edge was often only half the measured."}, "notes": ["The onsets share the error of HSE06's gap. In our tests on 150 semiconductors to which it gave 1 to 4 eV, HSE06 missed the measured gap by 0.3 eV on average, and was up to about 1 eV too narrow in ionic ones.", "The remaining notes are on the crystal's structure and ground state.", "The gap in r²SCAN is typically 20 to 30% too narrow, by our tests."], "values": {"refractive_index_at_long_wavelengths": 2.12, "electronic_permittivity": 4.51, "refractive_index_at_589_nm": 2.2, "refractive_index_at_589_nm_by_polarisation": {"across c": 2.21, "along c": 2.19}, "birefringence_at_long_wavelengths": 0.014, "birefringence_at_589_nm": 0.018, "abbe_number": 19, "onset_of_direct_absorption_at_1_per_μm_eV": 3.49, "onset_above_band_gap_eV": 0.03, "onset_of_direct_absorption_at_10_per_μm_eV": 4.49, "direct_absorption_at_589_nm_per_μm": 0, "efficiency_of_an_ideal_solar_cell_0.5_μm_thick_by_direct_absorption_percent": 1.3}, "structure": {"cell": {"a": 5.669, "c": 11.186}, "sites": [["Mg", "4d", 0, 0.5, 0.25], ["Cd", "2a", 0, 0, 0], ["Zn", "2b", 0, 0, 0.5], ["S", "8i", 0.2347, 0.2347, 0.3748]], "relaxed_in": "r²SCAN", "starting_structure": "a calculated one from the Alexandria database"}, "ground_state": {"method": "r²SCAN", "program": "dft", "energy_above_hull_meV_per_atom": 22, "magnetic_order": "none"}, "notes_on_the_results": {"notes": ["Every transition is moved up by 0.55 eV, which makes the least direct gap 3.46 eV, as in HSE06. That is also its band gap.", "The transition across r²SCAN's least direct gap, at Γ, is allowed: its Kane energy 2|p|²/m is 6.6 eV, as a mean over polarisations (10 across c and 0.00 along c). That is summed over the 2 transitions within about 0.03 eV of the lowest. Another strong transition lies only 0.04 eV higher, and isn't counted.", "The polarisations' onsets lie close together: their spread, from where one reaches 1 per μm to where all do, is 0.04 eV.", "Up to 10 eV, the mean ε₂, smoothed, has peaks of 5.0 at 5.4 eV, 7.7 at 7.4 eV and 8.6 at 8.8 eV."]}, "run_times": {"this_property": ["HSE06 single point (8 atoms, 75 k-points): 17 s on 16 vCPUs (AMD EPYC).", "r²SCAN single point with independent-particle optics, 2 runs (8 atoms, 5×5×5 k-mesh): 9 s (1 k-point for the optics, 16 empty bands) and 48 s (35 empty bands) on 4 vCPUs (AMD EPYC).", "Together these used 8.3 vCPU-minutes."]}}